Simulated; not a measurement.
{"series": "Ions by the loss of Cl from SiH₃₋ₙClₙ, in the gas", "what_changes": "the number of H ligands that Cl replaces, n", "about": "These values are gathered from the members' own records, and the series may have further members that aren't given here. A pair of members is compared in the methods that have both. The methods disagree on it if two put it in opposite orders, each by more than any stated margin, and it's otherwise too close to tell if one is within that margin. Signs are counted likewise. A percentage is null where the mean size is within the margin. Agreement between methods doesn't show that they're right.", "quantities": [{"quantity": "the threshold at 0 K of dissociative attachment, with the electron on what is lost, in eV", "methods_and_checks": ["A threshold is the least energy that an electron has to bring for the parts at rest, with no barrier or resonance calculated, and a negative one means that the step gives out energy. Single points in PySCF, in a triple-zeta basis with diffuse functions (quadruple zeta for CCSD(T)), on ωB97X-D3(BJ) structures, with a shared spin–orbit shift and, unless the value is vertical, zero-point energy. A member may never have been made. Each ion has the lowest form that any start reached. Other isomers weren't searched for, and may lie lower. Thresholds of attachment aren't checked against measurements."], "members": [{"member": "e⁻ + SiH2Cl → SiH2 + Cl⁻", "ωB97M-V": 0.02, "PBE0-D3(BJ)": 0.36, "r²SCAN-D4": 0.47, "B2GP-PLYP-D3(BJ)": 0.21, "CCSD(T)": 0.1}, {"member": "e⁻ + SiHCl2 → SiHCl + Cl⁻", "ωB97M-V": -0.34, "PBE0-D3(BJ)": 0.01, "r²SCAN-D4": 0.11, "B2GP-PLYP-D3(BJ)": -0.14, "CCSD(T)": -0.24}, {"member": "e⁻ + SiCl3 → SiCl2 + Cl⁻", "ωB97M-V": -0.88, "PBE0-D3(BJ)": -0.53, "r²SCAN-D4": -0.43, "B2GP-PLYP-D3(BJ)": -0.67, "CCSD(T)": -0.75}], "agreement": {"margin": 0.05, "all methods": {"on_each_member's_sign": {"agree": 1, "disagree": 1, "too_close_to_tell": 1}, "on_each_pair's_order": {"agree": 3, "disagree": 0}}, "PBE0-D3(BJ) against ωB97M-V": {"on_each_member's_sign": {"agree": 1, "disagree": 0, "too_close_to_tell": 2}, "on_each_pair's_order": {"agree": 3, "disagree": 0}, "mean_difference": 0.347, "mean_absolute_difference_as_percent_of_the_mean_size": 83.9, "mean_absolute_difference_in_changes_between_members_as_percent_of_their_mean_size": 1.1}, "r²SCAN-D4 against ωB97M-V": {"on_each_member's_sign": {"agree": 1, "disagree": 1, "too_close_to_tell": 1}, "on_each_pair's_order": {"agree": 3, "disagree": 0}, "mean_difference": 0.45, "mean_absolute_difference_as_percent_of_the_mean_size": 108.9, "mean_absolute_difference_in_changes_between_members_as_percent_of_their_mean_size": 0.0}, "B2GP-PLYP-D3(BJ) against ωB97M-V": {"on_each_member's_sign": {"agree": 2, "disagree": 0, "too_close_to_tell": 1}, "on_each_pair's_order": {"agree": 3, "disagree": 0}, "mean_difference": 0.2, "mean_absolute_difference_as_percent_of_the_mean_size": 48.4, "mean_absolute_difference_in_changes_between_members_as_percent_of_their_mean_size": 2.2}, "CCSD(T) against ωB97M-V": {"on_each_member's_sign": {"agree": 2, "disagree": 0, "too_close_to_tell": 1}, "on_each_pair's_order": {"agree": 3, "disagree": 0}, "mean_difference": 0.103, "mean_absolute_difference_as_percent_of_the_mean_size": 25.0, "mean_absolute_difference_in_changes_between_members_as_percent_of_their_mean_size": 5.6}}}, {"quantity": "the threshold at 0 K of dissociative ionisation, in eV", "methods_and_checks": ["A threshold is the least energy that an electron has to bring for the parts at rest, with no barrier or resonance calculated, and a negative one means that the step gives out energy. Single points in PySCF, in a triple-zeta basis with diffuse functions (quadruple zeta for CCSD(T)), on ωB97X-D3(BJ) structures, with a shared spin–orbit shift and, unless the value is vertical, zero-point energy. A member may never have been made. Each ion has the lowest form that any start reached. Other isomers weren't searched for, and may lie lower. The check that follows covers only the members that are marked as within it. On 16 measured thresholds of dissociative ionisation (of halomethanes, three hydrides and three carbonyls), ωB97M-V is off by a mean of 0.25 eV (2.1%), which passes the limit of 3% that was set beforehand, as do its trends."], "members": [{"member": "e⁻ + SiH2Cl → SiH2⁺ + Cl + 2 e⁻", "ωB97M-V": 12.65, "PBE0-D3(BJ)": 12.81, "r²SCAN-D4": 12.91, "B2GP-PLYP-D3(BJ)": 12.62, "CCSD(T)": 12.73}, {"member": "e⁻ + SiHCl2 → SiHCl⁺ + Cl + 2 e⁻", "ωB97M-V": 12.38, "PBE0-D3(BJ)": 12.52, "r²SCAN-D4": 12.58, "B2GP-PLYP-D3(BJ)": 12.38, "CCSD(T)": 12.46}, {"member": "e⁻ + SiCl3 → SiCl2⁺ + Cl + 2 e⁻", "ωB97M-V": 12.33, "PBE0-D3(BJ)": 12.45, "r²SCAN-D4": 12.47, "B2GP-PLYP-D3(BJ)": 12.33, "CCSD(T)": 12.4}], "agreement": {"margin": 0.05, "all methods": {"on_each_member's_sign": {"agree": 3, "disagree": 0}, "on_each_pair's_order": {"agree": 2, "disagree": 0, "too_close_to_tell": 1}}, "PBE0-D3(BJ) against ωB97M-V": {"on_each_member's_sign": {"agree": 3, "disagree": 0}, "on_each_pair's_order": {"agree": 2, "disagree": 0, "too_close_to_tell": 1}, "mean_difference": 0.14, "mean_absolute_difference_as_percent_of_the_mean_size": 1.1, "mean_absolute_difference_in_changes_between_members_as_percent_of_their_mean_size": 12.5}, "r²SCAN-D4 against ωB97M-V": {"on_each_member's_sign": {"agree": 3, "disagree": 0}, "on_each_pair's_order": {"agree": 2, "disagree": 0, "too_close_to_tell": 1}, "mean_difference": 0.2, "mean_absolute_difference_as_percent_of_the_mean_size": 1.6, "mean_absolute_difference_in_changes_between_members_as_percent_of_their_mean_size": 37.5}, "B2GP-PLYP-D3(BJ) against ωB97M-V": {"on_each_member's_sign": {"agree": 3, "disagree": 0}, "on_each_pair's_order": {"agree": 2, "disagree": 0, "too_close_to_tell": 1}, "mean_difference": -0.01, "mean_absolute_difference_as_percent_of_the_mean_size": 0.1, "mean_absolute_difference_in_changes_between_members_as_percent_of_their_mean_size": 9.4}, "CCSD(T) against ωB97M-V": {"on_each_member's_sign": {"agree": 3, "disagree": 0}, "on_each_pair's_order": {"agree": 2, "disagree": 0, "too_close_to_tell": 1}, "mean_difference": 0.0767, "mean_absolute_difference_as_percent_of_the_mean_size": 0.6, "mean_absolute_difference_in_changes_between_members_as_percent_of_their_mean_size": 3.1}}}, {"quantity": "the threshold at 0 K of dissociative attachment, with the electron on what remains, in eV", "methods_and_checks": ["A threshold is the least energy that an electron has to bring for the parts at rest, with no barrier or resonance calculated, and a negative one means that the step gives out energy. Single points in PySCF, in a triple-zeta basis with diffuse functions (quadruple zeta for CCSD(T)), on ωB97X-D3(BJ) structures, with a shared spin–orbit shift and, unless the value is vertical, zero-point energy. A member may never have been made. Each ion has the lowest form that any start reached. Other isomers weren't searched for, and may lie lower. Thresholds of attachment aren't checked against measurements."], "members": [{"member": "e⁻ + SiH2Cl → SiH2⁻ + Cl", "ωB97M-V": 2.62, "PBE0-D3(BJ)": 2.64, "r²SCAN-D4": 2.67, "B2GP-PLYP-D3(BJ)": 2.69, "CCSD(T)": 2.56}, {"member": "e⁻ + SiHCl2 → SiHCl⁻ + Cl", "ωB97M-V": 2.2, "PBE0-D3(BJ)": 2.24, "r²SCAN-D4": 2.31, "B2GP-PLYP-D3(BJ)": 2.25, "CCSD(T)": 2.15}, {"member": "e⁻ + SiCl3 → SiCl2⁻ + Cl", "ωB97M-V": 1.63, "PBE0-D3(BJ)": 1.69, "r²SCAN-D4": 1.79, "B2GP-PLYP-D3(BJ)": 1.67, "CCSD(T)": 1.61}], "agreement": {"margin": 0.05, "all methods": {"on_each_member's_sign": {"agree": 3, "disagree": 0}, "on_each_pair's_order": {"agree": 3, "disagree": 0}}, "PBE0-D3(BJ) against ωB97M-V": {"on_each_member's_sign": {"agree": 3, "disagree": 0}, "on_each_pair's_order": {"agree": 3, "disagree": 0}, "mean_difference": 0.04, "mean_absolute_difference_as_percent_of_the_mean_size": 1.9, "mean_absolute_difference_in_changes_between_members_as_percent_of_their_mean_size": 4.0}, "r²SCAN-D4 against ωB97M-V": {"on_each_member's_sign": {"agree": 3, "disagree": 0}, "on_each_pair's_order": {"agree": 3, "disagree": 0}, "mean_difference": 0.107, "mean_absolute_difference_as_percent_of_the_mean_size": 5.0, "mean_absolute_difference_in_changes_between_members_as_percent_of_their_mean_size": 11.1}, "B2GP-PLYP-D3(BJ) against ωB97M-V": {"on_each_member's_sign": {"agree": 3, "disagree": 0}, "on_each_pair's_order": {"agree": 3, "disagree": 0}, "mean_difference": 0.0533, "mean_absolute_difference_as_percent_of_the_mean_size": 2.5, "mean_absolute_difference_in_changes_between_members_as_percent_of_their_mean_size": 3.0}, "CCSD(T) against ωB97M-V": {"on_each_member's_sign": {"agree": 3, "disagree": 0}, "on_each_pair's_order": {"agree": 3, "disagree": 0}, "mean_difference": -0.0433, "mean_absolute_difference_as_percent_of_the_mean_size": 2.0, "mean_absolute_difference_in_changes_between_members_as_percent_of_their_mean_size": 4.0}}}]}